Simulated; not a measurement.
{"formula": "BiSbTe3", "space_group": "R3m", "property": "point defect", "of": {"defect": "Sn on Sb's site"}, "method": {"name": "HSE06 supercell at one k-point, with the atoms held where r²SCAN+rVV10 left them after a search in PBEsol, and corrected for its size", "program": "VASP 6.6.1, with our DFT code for the band gap and the permittivities, and pydefect 0.10.1 for the correction", "known_error": "Twenty donors' levels were 0.13 eV from measured ones on average, but the eight deeper than 0.1 eV were 0.3 off and the worst 1.2."}, "notes": ["Only the nearest neighbours are listed, so longer bonds may be left out.", "The remaining notes are on the crystal's structure and ground state.", "Without spin–orbit coupling, the gap in r²SCAN+rVV10 of a compound of Pb, Bi or Po can be far wider than the real one, as it is in PbTe and Bi₂Te₃.", "With spin–orbit coupling a gap in r²SCAN+rVV10 is usually too narrow, so it needn't be nearer the real one than the gap without."], "caution": "Some of these results are doubtful; see the notes after them.", "values": {"host_band_gap_eV": 0.64, "stable_charges": [0, -1], "transition_levels": [{"charges": "0/-1", "above_valence_band_eV": null, "below_conduction_band_eV": null}]}, "structure": {"cell": {"a": 4.338, "c": 31.251}, "sites": [["Bi", "3a", 0, 0, 0], ["Sb", "3a", 0, 0, 0.2046], ["Te", "3a", 0, 0, 0.3893], ["Te", "3a", 0, 0, 0.6006], ["Te", "3a", 0, 0, 0.8181]], "relaxed_in": "r²SCAN+rVV10", "starting_structure": "a calculated one from the Materials Project"}, "ground_state": {"method": "r²SCAN+rVV10", "program": "our DFT code", "energy_above_hull_meV_per_atom": 2, "magnetic_order": "none"}, "notes_on_the_results": {"notes": ["Charges from +1 to −1 were calculated, in a supercell of 50 atoms whose images lie 11.5 Å apart. There, at one mean-value k-point, away from Γ, VASP relaxed six defect structures with PBEsol, and then, with r²SCAN+rVV10, the best at each charge that the defect held. A relaxation stops, often at its first step in the second functional, once it is predicted to gain under 4 meV more in the first or 8 meV in the second, and that gain is counted. One that runs out of steps may have up to 50 meV left. The size correction (after Kumagai and Oba) uses a static permittivity of 23 to 150 by axis, from our DFT code's perturbation theory with r²SCAN. That functional gives this crystal a direct gap of only 0.51 eV, so the permittivity is a rough one, from a coarse k-mesh that avoids the points of high symmetry.", "VASP then ran HSE06 on two of the defect's structures and on the perfect cell, with the atoms held. Those are the states that were stable in r²SCAN or might become so, and the hybrid hasn't tested any other charge. The valence-band top is the perfect cell's highest level, moved by r²SCAN's step from its k-point to the true top, and the gap of 0.6 eV is HSE06's by our DFT code. Spin–orbit coupling is left out, and may narrow that gap by up to about 1 eV.", "A carrier is widely spread in the hybrid. In so small a cell its exchange with itself and the size correction then make its level too deep, so that isn't settled. In our tests such acceptors came out 0.15 to 0.35 eV deeper than measured.", "As the Fermi level rises through the gap, the defect's charge goes from 0 to −1. (0/−1) isn't settled, and came out 0.03 eV above the valence-band top and 0.62 eV below the conduction-band bottom. No positive state was found to be stable in the gap.", "Counting from the valence-band top, the study from r²SCAN+rVV10's energies, in the same gap, has (0/−1) shallow, under 0.01 eV from the valence-band top by a hydrogen-like model.", "At a charge of −1, it has 6 Te at 3.06 to 3.22 Å, where Sb had 6 Te at 3.01 to 3.18 Å. At a charge of 0, with one unpaired electron and 42% of the atoms' spin on one Sn and five Te, it has 6 Te at 3.05 to 3.21 Å, where Sb had 6 Te at 3.01 to 3.18 Å.", "At a charge of 0 a carrier has a wide orbital, which in so small a cell gains up to 0.08 eV too much by exchange with itself, so it may be bound that much less."]}, "run_times": {"this_property": ["Our DFT code, r²SCAN single point, 2 runs (5 atoms): 9 s (64 k-points) and 10 s (338 k-points) on 4 vCPUs.", "Our DFT code, r²SCAN single point with band energies, 4 runs (5 atoms): from 8 s (144 k-points, bands at 14 k-points) to 15 s (144 k-points, bands at 88 k-points) on 4 vCPUs, summing to 39 s.", "Our DFT code, HSE06 single point with band energies (5 atoms, 100 k-points, bands at 9 k-points): 97 s on 16 vCPUs (AMD EPYC).", "Our DFT code, r²SCAN DFPT permittivity and Born charges with their ground state (5 atoms, 50 k-points): 2.5 min on 4 vCPUs (AMD EPYC).", "Our DFT code, r²SCAN DFPT Γ-point phonons with their ground state (5 atoms, 50 k-points): 6.8 min on 4 vCPUs (Intel Xeon 6975P-C).", "pydefect, finite-size charge corrections, 6 runs: 2 to 3 s each on 4 vCPUs (Intel Xeon), summing to 15 s.", "Its runs, timed or not, include those on the perfect crystal, and the semilocal search for the defect's structures."]}}